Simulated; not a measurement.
{"formula": "V3B2", "space_group": "P4/mbm", "property": "phonon-limited electrical resistivity", "method": {"name": "Harmonic phonons and their coupling to the electrons by linear response in r²SCAN, without spin–orbit coupling, and then the Boltzmann equation, whose result our own script scales to the converged plasma energy", "program": "dft", "known_error": "In our tests it gave 0.35 to 1.6 times the measured resistivities of 37 compounds, and typically 0.85 times."}, "notes": ["The mesh of phonons stands for a supercell 11 Å wide. The electrons' smearing of 0.4 eV, with which the phonons were calculated, can hide a weak charge-density wave. For the sums over the Fermi surface, the phonons and their coupling were interpolated onto a much denser mesh.", "The resistivity that is given without an axis is the inverse of the conductivity's mean over directions, the mean free path is a mean too, and the plasma energy a root mean square.", "In our tests on 20 superconductors, λ in r²SCAN was typically 1.5 times the value inferred from experiment."], "caution": "Some of these results are doubtful; see the notes after them.", "values": {"resistivity_300K_microohm_cm": 9.7, "resistivity_by_axis_300K_microohm_cm": {"a": 12, "c": 7.0}, "resistivity_rise_300K_percent_per_K": 0.48, "resistivity_77K_microohm_cm": 0.33, "resistivity_of_8nm_wire_along_best_of_three_axes_300K_microohm_cm": 20, "current_weighted_mean_free_path_300K_nm": 15, "drude_lifetime_300K_fs": 30, "electronic_thermal_conductivity_by_wiedemann_franz_300K_W_per_m_K": 75, "plasma_energy_eV": 4.1, "plasma_energy_by_axis_eV": {"a": 3.7, "c": 4.8}, "root_mean_square_fermi_speed_1e6_m_per_s": 0.45, "states_of_both_spins_at_fermi_level_per_eV_per_atom": 0.31, "electron_phonon_coupling_lambda": 0.18, "transport_electron_phonon_coupling": 0.18, "phonon_energy_below_which_half_of_the_transport_coupling_lies_meV": 40, "phonon_energy_below_which_half_of_the_resistivity_at_77K_lies_meV": 36}, "measured": ["Measured: resistivity 19 μΩ cm."], "structure": {"cell": {"a": 5.701, "c": 3.007}, "sites": [["V", "2a", 0, 0, 0], ["V", "4h", 0.1783, 0.6783, 0.5], ["B", "4g", 0.3892, 0.8892, 0]], "relaxed_in": "r²SCAN", "starting_structure": "a measured one from the Crystallography Open Database"}, "ground_state": {"method": "r²SCAN", "program": "dft", "energy_above_hull_meV_per_atom": 0, "magnetic_order": "none"}, "notes_on_the_results": {"notes": ["In μΩ cm, the resistivity is 1207 times the transport coupling, λ_tr, over the square of the plasma energy in eV, times 0.78 for how fully 300 K excites the phonons, and times 0.94 for the rest: the current favours the states that scatter least, and the bands change within kT of the Fermi level. The rise with temperature and the value at 77 K are by Ziman's formula, which at 77 K lay 10 to 80% above the full Boltzmann equation in our tests.", "The wire is a square one along c, the best of three directions at right angles, whose walls scatter every electron diffusely. Wires in other directions may differ: in our two tests on cubic metals, they gave up to 7% more in NiAl, and about twice as much in ReO₃.", "The mean free path isn't scaled to the converged plasma energy, and its convergence with the mesh for the Fermi surface wasn't checked. With an eighth of the points on the mesh for the Fermi surface, the resistivity comes out within 1%, and the wire's differs by 5%. The full mesh's density of states is within 3% of the converged one. The phonons' own mesh wasn't refined. At q = (0, 0, 0.5), q = (0.5, 0, 0) and q = (0.5, 0.5, 0.5) in the reciprocal axes of the cell that is given, where a distortion would double the primitive cell, the phonons are merely interpolated, so an instability there could be missed."]}, "run_times": {"this_property": ["r²SCAN single point, 2 runs (10 atoms): 6 s (80 k-points) and 11 s (882 k-points) on 4 vCPUs (AMD EPYC).", "r²SCAN relaxation (10 atoms, 384 k-points, 4 steps): 11 s on 4 vCPUs (AMD EPYC).", "r²SCAN DFPT electron–phonon coupling with its ground state, Boltzmann resistivity and Eliashberg equations (10 atoms, 324 k-points, 12-point q-mesh, 6,144-point fine k- and q-mesh): 89 min on 60 vCPUs (Intel Xeon).", "Together these used 89 vCPU-hours."]}}